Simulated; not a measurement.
{"film": "amorphous In–Ga oxide (In:Ga = 1:2)", "defect": "an oxygen vacancy", "method": "Plane-wave PAW DFT in VASP 6.6.1, with the potentials In_d, Ga_d_GW, Zn, O and H, at 450 eV, in a periodic amorphous cell of about 72 metal atoms, made self-consistent at the one k-point (¼, ¼, ¼). Each run begins with a rough one in PBEsol, which in a charged cell gives a BRMIX warning, as it starts from neutral atoms. Every run is a single point at a structure that r²SCAN relaxed in our DFT code, in a cell that a learned potential had quenched. A defect's structure is a minimum from a search about one site. It needn't be the lowest there, nor its charge the stable one. The cell has one defect for about 100 O, and a uniform background cancels any charge. Its O are matched to the perfect film's by the least movement, which also names any vacant site, and a distance from the defect is from the nearest of that site and its H. r²SCAN and LAK are meta-GGAs, and HSE06 is a screened hybrid. A quadrupole coupling, as NMR sees it, is C_Q = eQV_zz/h, where V_zz is the largest principal value in size of the electric field gradient at the nucleus, with the atoms at rest and no spin. η is that tensor's asymmetry, from 0 to 1, and near 1 the sign of C_Q means little. Q is 2.85783 for ²H, −25.58 for ¹⁷O, 772 for ¹¹⁵In, 107 for ⁷¹Ga and 122 for ⁶⁷Zn, in mb (Pyykkö, Mol. Phys. 116, 1328, 2018), the last good to 8%. The cores are frozen, so their polarisation is left out. The atoms described are any H, any hydroxyl's O, the nearest metal to any H on metal and, where electrons are trapped, the nearby metal or pair of metals whose spheres gain most s electrons in r²SCAN. Beside an H, those must also match the metals that hold the electrons in our DFT code. If that leaves no O or no metal, the most changed one is added, which is that within 4 Å whose 1s level the defect moves most, up or down. In, Ga and Zn count as bonded to O within 2.65, 2.35 and 2.5 Å, and to H within 2.45, 2.2 and 2.25, and H to O within 1.3.", "film's_making": "The film is modelled by 8 cubic, periodic and stoichiometric cells of 180 atoms, with no surface and no hydrogen of their own. A learned potential cooled each from a melt, at 10 K/ps from 1,900 to 700 K, at no pressure. r²SCAN relaxed the cells to zero pressure, though a cube keeps a shear stress of about 1 GPa, and aged them: it put a vacancy (neutral, and +2) or a proton at each O, or a hydride beside each metal atom, relaxed, undid that and relaxed again, and kept any form that was over 0.04 eV lower with no O–O or metal–metal bond. A wider search can still find lower ones. A sputtered or ALD film isn't made so, and its structure may differ.", "known_errors": "Against PySCF's r²SCAN with all electrons in 11 small molecules, the gradients at In, Ga and Zn were on average 10 to 12% too small with the usual potentials, and 2 to 4% with semicore ones, which free the next s and p shells. With either they were about 4% too small at O, and 3% too large at H. In four cells of amorphous InGaZnO₄, semicore potentials raised In's by 10%, Ga's by 9% and Zn's by 4%. No value here is corrected for that. In five defects' cells with the usual potentials, a cutoff of 600 eV or four k-points moved an element's in r²SCAN by under 1% on average. No larger cell was tried, and no second code has repeated a film.", "lab_check": "Against seven measured couplings of Zn, Ga and O in crystalline oxides and hydroxides, r²SCAN's median miss was 20%, which misses our bar of 15%, LAK's 20% and HSE06's 18%. r²SCAN's were 20 to 26% too small at three Ga, 43% at the one Zn, and up to 17% too large at three O. With semicore potentials, which we tried afterwards, its median miss was 18%. We found none at In or H, or in a film.", "series": "Quadrupole couplings: oxygen vacancies in amorphous In–Ga oxide (In:Ga = 1:2)", "cell": {"name": "cell 1, site 135", "atoms_with_no_defect": "In24 Ga48 O108", "side_Å": 13.02, "film's_density_g/cm³": 5.82}, "charge": "+2", "metals_about_the_vacant_site_in_the_perfect_film": "InGa2", "atoms_within_4_Å_of_the_defect_or_described_below,_by_their_numbers_in_this_cell,_xyz_in_Å": "the vacant site: 0.00 0.00 0.00; O 142: 0.29 0.60 1.67; O 123: -0.82 -0.57 -1.84; Ga 51: 0.73 0.45 -1.93; In 18: 1.77 -0.72 0.94; Ga 41: -1.45 1.04 1.34; O 152: 2.06 0.60 -0.71; Ga 64: -0.81 -2.29 -0.98; O 134: 0.60 -2.60 0.23; O 101: -2.83 0.43 0.29; O 92: -2.00 -2.27 0.50; O 93: -1.11 2.79 1.09; O 104: 0.69 -1.62 2.82; Ga 43: -0.11 -0.07 3.41; O 116: 0.76 2.01 -2.88; O 73: -1.88 0.43 3.10; O 121: 3.07 -1.96 -0.42; O 158: 1.88 -0.54 -3.14; O 96: 0.69 -2.88 -2.30; Ga 67: -3.55 -1.29 0.67; In 7: -0.53 -3.28 1.96; O 172: 3.10 -0.02 2.39; In 16: -2.60 0.07 -2.95", "about_this_form": ["A wider search in r²SCAN has since found a lower form at this site and charge.", "The film doesn't go back once this defect is undone, so its changes include a lasting rearrangement."], "nuclei": [{"nucleus": "¹⁷O of atom 134", "is": "the most changed O within 4 Å", "neighbours_(and_how_many_O_each_metal_has)": "Ga at 1.88 Å (5 O), Ga at 2.02 Å (6 O), In at 2.17 Å (6 O), In at 2.33 Å (6 O)", "from_the_defect_Å": 2.68, "in_the_perfect_film": "Ga at 1.85 Å (5 O), Ga at 1.91 Å (6 O), In at 2.07 Å (6 O)", "moved_from_there_Å": 0.41, "in_the_perfect_film_in_r²SCAN": {"C_Q_MHz": 4.59, "η": 0.2}, "C_Q_MHz": {"r²SCAN": 0.58, "LAK": 0.66, "HSE06": 0.49}, "η": {"r²SCAN": 0.03, "LAK": 0.2, "HSE06": 0.36}}, {"nucleus": "⁷¹Ga of atom 43", "is": "the most changed metal within 4 Å", "neighbours": "O at 1.81, 1.84, 1.86 and 1.91 Å; nearest metal Ga at 2.71 Å", "from_the_defect_Å": 3.41, "in_the_perfect_film": "O at 1.81, 1.85, 1.86 and 1.88 Å; nearest metal Ga at 2.89 Å", "moved_from_there_Å": 0.34, "in_the_perfect_film_in_r²SCAN": {"C_Q_MHz": -12.7, "η": 0.59}, "C_Q_MHz": {"r²SCAN": 29.5, "LAK": 29.5, "HSE06": 30.3}, "η": {"r²SCAN": 0.29, "LAK": 0.28, "HSE06": 0.29}}], "other_atoms_within_4_Å": {"columns": "the atom (and its neighbours), its distance from the defect in Å, C_Q in MHz in the perfect film in r²SCAN, the same here in r²SCAN, LAK and HSE06, and η here in r²SCAN", "rows": ["O 142 (InGa2, was In2Ga2) 1.80 -1.88 4.52 4.32 4.63 0.15", "O 123 (InGa2, was InGa3) 2.09 3.67 5.73 5.39 5.91 0.40", "Ga 51 (4 O, was 5 O) 2.11 14.9 21.1 21.2 22.1 0.36", "In 18 (6 O) 2.12 -328 -109 -107 -116 0.55", "Ga 41 (4 O) 2.23 15.7 26.5 26.6 27.4 0.35", "O 152 (In2Ga, was In3Ga) 2.26 1.29 3.74 3.52 3.82 0.65", "Ga 64 (5 O) 2.61 -14.6 -6.2 -6.1 -6.4 0.92", "O 101 (Ga3) 2.88 3.61 4.42 4.16 4.57 0.46", "O 92 (InGa2) 3.06 5.24 4.96 4.65 5.17 0.59", "O 93 (InGa2) 3.19 4.56 4.42 4.00 4.66 0.50", "O 104 (In2Ga2) 3.32 -2.74 -3.62 -3.53 -3.66 0.70", "O 116 (In2Ga2) 3.59 3.07 3.50 3.34 3.54 0.36", "O 73 (Ga3) 3.65 6.45 5.75 5.43 5.93 0.46", "O 121 (In2Ga2) 3.66 1.50 -1.37 -1.26 -1.44 0.85", "O 158 (In2Ga2) 3.70 1.18 -1.53 -1.47 -1.55 0.91", "O 96 (InGa3) 3.75 2.63 -2.36 -2.29 -2.42 0.74", "Ga 67 (4 O) 3.84 -17.1 21.3 21.5 22.4 0.52", "In 7 (6 O) 3.86 239 107 105 112 0.67", "O 172 (In2Ga) 3.92 4.61 5.41 5.00 5.70 0.26", "In 16 (5 O) 3.93 211 -215 -213 -226 0.66"]}, "run_times": ["r²SCAN ground state, with core levels and field gradients, in VASP, 2 runs (179 to 180 atoms): 533 to 684 s each on 16 vCPUs (AMD EPYC).", "LAK ground state, with core levels and field gradients, in VASP (179 atoms): 1,046 s on 16 vCPUs (Intel Xeon).", "HSE06 ground state, with core levels and field gradients, in VASP (179 atoms): 2,405 s on 16 vCPUs (Intel Xeon)."]}